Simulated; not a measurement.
{"material": "amorphous Zn₆₄Sn₃₆ oxide", "nominal_atomic_percent": {"O": 57.63, "Sn": 15.25, "Zn": 27.12}, "how_its_cells_were_made": "The learned potential PET-MAD-S 1.6 cooled 6 melts of about 99 atoms (starting temperature 3300 to 3800 K) at 72 to 84 K/ps, with its pressure corrected to DFT's, to 45% of their starting temperature, and then to 300 K in a few ps. VASP, in r²SCAN+rVV10 without spin, then relaxed each glass's atoms and volume at 0 K. Springs kept the hot anions from pairing. So fast a quench leaves more disorder than a real glass has, and the composition may really crystallise or unmix.", "cell": "Number 3 of 6. One cell's values scatter about the glass's.", "atoms_in_the_cell": {"O": 57, "Sn": 15, "Zn": 27}, "structure": {"method": "A learned potential's quench, last relaxed in r²SCAN+rVV10 by our DFT code.", "cubic_cell_side_angstrom": 10.587, "positions_angstrom": {"O": [[3.25, 3.98, 5.54], [9.9, 2.83, 0.55], [3.72, 10.08, 0.92], [4.83, 2.0, 1.16], [0.62, 8.1, 2.65], [9.83, 5.01, 9.09], [2.25, 1.35, 5.96], [4.47, 7.24, 8.77], [9.57, 1.3, 6.05], [6.44, 7.76, 6.65], [1.35, 1.29, 0.94], [0.72, 9.58, 10.54], [6.82, 5.22, 8.8], [8.46, 0.31, 9.78], [0.32, 3.32, 4.02], [1.79, 10.59, 3.05], [7.86, 2.49, 8.37], [1.22, 6.73, 8.36], [4.43, 4.14, 8.28], [7.29, 10.42, 6.65], [7.42, 8.18, 9.35], [9.73, 0.65, 2.9], [6.22, 9.4, 4.13], [3.98, 6.75, 6.19], [4.76, 7.55, 1.67], [6.47, 4.76, 5.98], [3.53, 8.41, 3.95], [10.56, 5.41, 1.51], [2.76, 1.72, 8.79], [7.96, 3.91, 3.06], [9.71, 9.54, 7.63], [2.28, 9.38, 8.28], [5.07, 2.03, 6.35], [0.09, 1.35, 8.46], [4.34, 9.8, 6.14], [8.88, 9.02, 1.74], [2.46, 5.69, 3.17], [7.87, 6.14, 0.98], [9.06, 8.9, 4.78], [0.88, 6.29, 5.49], [5.35, 10.41, 8.9], [4.81, 5.03, 0.79], [2.51, 2.89, 2.62], [1.08, 3.8, 7.18], [6.57, 10.38, 1.43], [9.11, 4.53, 6.09], [2.3, 7.14, 0.36], [9.94, 7.3, 10.36], [6.42, 6.58, 3.89], [9.02, 6.91, 7.43], [1.06, 9.54, 5.53], [7.06, 3.26, 0.61], [9.35, 6.29, 3.73], [6.98, 1.39, 3.86], [4.2, 0.71, 3.77], [5.2, 3.94, 3.32], [1.89, 4.1, 10.15]], "Sn": [[0.9, 5.81, 10.25], [3.08, 3.03, 7.31], [0.01, 5.56, 7.18], [0.27, 9.99, 1.79], [3.15, 1.14, 1.96], [5.8, 0.51, 5.3], [5.23, 7.85, 5.01], [8.26, 8.59, 6.56], [8.29, 6.4, 9.42], [6.36, 2.65, 2.41], [0.99, 2.36, 9.87], [8.74, 0.8, 7.84], [2.8, 10.17, 4.79], [9.49, 7.13, 1.86], [7.83, 5.23, 4.55]], "Zn": [[5.77, 8.63, 8.45], [8.26, 2.11, 10.28], [4.22, 6.69, 10.56], [1.05, 0.13, 7.25], [3.6, 4.41, 2.16], [2.88, 7.59, 7.68], [5.14, 3.58, 5.19], [10.36, 2.96, 5.87], [2.17, 2.72, 4.49], [7.73, 9.45, 0.15], [6.04, 6.11, 1.98], [2.74, 7.44, 2.35], [2.57, 9.13, 10.27], [5.15, 9.31, 2.26], [0.06, 8.63, 9.03], [0.57, 5.17, 3.48], [0.2, 7.9, 4.66], [8.77, 4.3, 1.28], [2.75, 5.8, 5.07], [7.82, 10.26, 3.02], [3.75, 0.12, 7.97], [7.55, 3.99, 7.38], [5.56, 4.01, 9.91], [0.13, 2.39, 2.33], [5.36, 0.5, 0.02], [5.26, 5.79, 7.55], [10.06, 0.05, 4.76]]}}, "density": {"method": "The volume that VASP's r²SCAN+rVV10 gave after the learned potential's quench.", "known_error": "It was 4% from the measured density (root mean square) in 45 oxide glasses and dense films.", "g_per_cm3": 6.24}, "thermal_conductivity": {"method": "Calculated by the harmonic theory of Allen and Feldman, in r²SCAN+rVV10 without spin, by our plane-wave PAW DFT code. That relaxed the cell's atoms again at its volume, to 0.003 eV/Å, and found its force constants by perturbation theory, at 500 eV and Γ. They were interpolated to 4×4×4 wavevectors, with the long-ranged forces of the Born charges. A mode's diffusivity sums its couplings to the others by the heat flux, and we gave that sum's delta function a Gaussian's standard deviation of 1 meV, which is four spacings of the lower half of the modes. The modes have Bose–Einstein statistics, and the structure is frozen at every temperature. Anharmonicity, the long free paths of sound waves, any electrons' heat and a film's interfaces are left out.", "known_error": "It usually reads low, and it failed its check on films. For about 55 bulk oxide glasses at room temperature, it gave a median 0.8 of the measured value, and 0.65 to 1.1 for eight in ten. About a quarter of those were measured as diffusivities, which we multiplied by our own heat capacities. For 19 oxide and nitride films the median was 0.8 too, but that range was 0.5 to 1.6, and it predicted the changes between one laboratory's films no better than assuming none. In–Zn and In–Ga–Zn oxides read 0.45 to 0.75, and no oxide of Hf or Zr could be checked. Other temperatures are nearly unchecked, and the cold values can be much lower still, as Si₃N₄'s was at 100 K.", "cautions": ["Some of these results are doubtful; see the notes after them."], "at_300_k_w_per_m_k": 0.807, "along_x_y_and_z_at_300_k_w_per_m_k": [0.83, 0.778, 0.812], "by_temperature_w_per_m_k": {"100 K": 0.462, "150 K": 0.601, "200 K": 0.696, "250 K": 0.761, "300 K": 0.807, "400 K": 0.861, "500 K": 0.891, "600 K": 0.908}, "notes_on_the_results": {"cautions": ["In this cell, the Bragg reflections are near or over our limit for a glass, so there may be some crystalline order."]}}, "dielectric_response": {"method": "Perturbation theory in r²SCAN+rVV10 by our DFT code, on a shifted 2×2×2 mesh, with the ions' part from the harmonic modes at Γ. One soft mode can dominate that part in a cell.", "known_error": "These weren't themselves checked against measurements. In 356 oxide cells both constants were a median 2% above those of a method in VASP, whose static constant erred by about 25% against measured oxides. That one was 1.6 to 1.8 times too high for five of nine films with much La or Zr, and only 0.4 to 0.6 of the four highest measured constants, those of Nb₂O₅, SrTa₂O₆, LaLuO₃ and a bismuth borate.", "electronic_dielectric_constant": 4.37, "static_dielectric_constant": 16.6, "mean_born_charges_e": {"O": -2.08, "Sn": 3.99, "Zn": 2.18}}, "run_times": ["r²SCAN+rVV10 relaxation, perturbation theory with a field and Allen–Feldman sums in our DFT code (99 atoms): 509 s on 16 vCPUs (AMD EPYC)."]}